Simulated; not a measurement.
{"formula": "SrMnBr4", "space_group": "Cccm", "property": "altermagnetism and spin splitting", "method": {"name": "r²SCAN+U+rVV10 (U = 1.7 eV on Mn)", "program": "dft", "known_error": "Its classing of a given order agreed with a second analysis for all 137 antiferromagnets in our tests, so it is as sure as the calculated order and structure."}, "notes": ["These values belong to the calculated collinear order, which may well not be the real one, and another order would have others.", "The remaining notes are on the crystal's structure and ground state.", "In our tests on five chlorides and bromides, the gap in r²SCAN with a U was up to 1.5 eV too narrow.", "r²SCAN+U+rVV10 can choose the wrong magnetic order, or give one to a crystal that really has none."], "caution": "The crystal's structure or ground state is in some doubt; see the notes after the results.", "structure": {"cell": {"a": 8.916, "b": 11.74, "c": 7.951}, "sites": [["Sr", "4e", 0.25, 0.25, 0], ["Mn", "4a", 0, 0, 0.25], ["Br", "8h", 0, 0.23, 0.25], ["Br", "8l", 0.2109, -0.0064, 0]], "relaxed_in": "r²SCAN+U+rVV10 (U = 1.7 eV on Mn)", "starting_structure": "a calculated one from the Alexandria database"}, "values": {"is_altermagnet": false, "largest_spin_moment_within_a_sphere_μB": 4.58}, "ground_state": {"method": "r²SCAN+U+rVV10", "program": "dft", "energy_above_hull_meV_per_atom": 71, "magnetic_order": "antiferromagnetic", "kind_of_order_is_decided_in_this_method": false}, "notes_on_the_results": {"notes": ["In the calculated order, spins are parallel out to 3.98 Å, and opposed in all of the Mn–Mn pairs at 7.37 Å and in none at 7.95 Å. The real crystal's pattern can be another.", "It isn't an altermagnet, since a translation takes one spin's atoms to the other's, which makes the two spins' bands the same at every k-point. None of the orders that were searched is one.", "The remaining notes are on the crystal's structure and ground state.", "The magnetic order is undecided, since the lowest states are too close to rank with confidence.", "The gap depends on the order: in r²SCAN+U+rVV10 and on the same k-points, another state, with a net moment of 5.0 μB per formula unit, has a gap that is 0.08 eV narrower."]}}